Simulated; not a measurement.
{"formula": "Ce3Pd3Bi4", "space_group": "I-43d", "property": "sound speeds, the Debye temperature, and rough estimates of the thermal conductivity", "method": {"name": "Christoffel's equation for sound, starting from the crystal as relaxed in PBE+D3", "program": "dft", "run_in": "PBE+D3", "by_quantity": ["Debye temperature, longitudinal speed of sound, transverse speed of sound: PBE+D3, from the elastic constants"], "in_general": "The elastic constants, from strained cells in the ground state's own method, give the speeds and the Debye temperature. Cahill's model gives the conductivity of a glass, and Slack's formula a rough one for the crystal, with no scattering calculated and the anharmonicity guessed from Poisson's ratio. In our test on 51 measured crystals, with r²SCAN's elastic constants, Slack's was typically off by a factor of 2.6, either way. The ground state's own program gives the stresses. Our own scripts fit the elastic constants to them, and apply the published formulas."}, "structure": {"cell": {"a": 9.919}, "sites": [["Ce", "12a", 0.375, 0, 0.25], ["Pd", "12b", 0.875, 0, 0.25], ["Bi", "16c", 0.0876, 0.0876, 0.0876]], "relaxed_in": "PBE+D3", "starting_structure": "a calculated one from the Materials Project"}, "values": {"longitudinal_sound_speed_of_a_polycrystal_in_km/s": 3.57, "shear_sound_speed_of_a_polycrystal_in_km/s": 1.89, "Debye_mean_of_the_sound_speeds_in_km/s": 2.11, "highest_sound_speed_in_any_direction_in_km/s": 3.6, "lowest_sound_speed_in_any_direction_in_km/s": 1.84, "acoustic_impedance_of_a_polycrystal_in_MRayl": 38.3, "Debye_temperature_from_the_elastic_constants_in_K": 217, "least_lattice_thermal_conductivity_at_300_K_by_Cahill's_model_in_W/(m_K)": 0.47, "lattice_thermal_conductivity_at_300_K_by_Slack's_formula_in_W/(m_K)": 2.0}, "notes_on_the_results": {"notes": ["Sound, from the elastic constants by the DFT code's PBE+D3: in a polycrystal 3.57 km/s lengthwise and 1.89 in shear, from a bulk modulus of 85.8 GPa, a shear modulus of 38.4 GPa and a density of 10.72 g/cm³. Its acoustic impedance is 38.3 MRayl.", "The three waves' speeds in km/s are 3.54, 1.93 and 1.93 along a. Over all directions they range from 1.84 to 3.60.", "Debye temperature: 217 K, from a mean speed of 2.11 km/s, which is over the single crystal's directions and weights the slowest waves most.", "Cahill's model gives 0.47 W/(m K) at 300 K for the conductivity that its lattice would have as a glass, which is roughly the least that it could have.", "Slack's formula gives 2 W/(m K) at 300 K, for 20 atoms in the primitive cell and a Grüneisen parameter of 1.81, which is only guessed from Poisson's ratio, 0.31. No scattering of phonons was calculated."]}, "run_times": {"this_calculation": ["PBE+D3 relaxation in a fixed cell for the elastic constants, 2 runs (20 atoms, 8×8×8 k-mesh, 4 steps): 5.2 to 6.6 min each on 16 vCPUs (AMD EPYC)."]}}